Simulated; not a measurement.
{"formula": "InSbO4", "space_group": "P2_1/c", "property": "point defect", "of": {"defect": "Pm on In's site"}, "method": {"name": "r²SCAN supercell at one k-point, searched from several starting structures in PBEsol, relaxed in VASP, given its energies by single points in our DFT code, corrected for its size, and set against HSE06's band edges, with the 4f electrons of Pm held in the core, as many as Pm³⁺ has", "program": "VASP 6.6.1 for the supercells' structures, with our DFT code for their energies, our DFT code for the band edges and the permittivity, and pydefect 0.10.1 for the correction", "known_error": "This sort of defect wasn't checked systematically, but donors' levels deeper than 0.1 eV were 0.4 eV from measured ones on average, and anion vacancies' 0.6 eV; any level at which the 4f shell of Pm gains or loses an electron is missing, and so is any charge that needs one, and localised holes were up to 0.8 eV too deep; formation energies were 0.5 eV off for Schottky and Frenkel pairs, nearly all in halides, and a like calculation of neutral oxygen vacancies was 0.8 eV off. All those tests but the oxygen vacancies' had VASP's energies for the supercells, and not our DFT code's. The cells weren't relaxed again in our DFT code, which would usually change the energies only slightly. A capture's relaxation and emission peak are more sensitive to that."}, "notes": ["Charges from +2 to −2 were calculated, in a supercell of 72 atoms whose images lie 9.6 Å apart. There, at one mean-value k-point, away from Γ, VASP relaxed 18 defect structures with PBEsol, and then, with r²SCAN, the best at each charge that the defect held. A relaxation stops, often at its first step in the second functional, once it is predicted to gain under 4 meV more in the first or 8 meV in the second, and that gain is counted. One that runs out of steps may have up to 50 meV left. The size correction (after Kumagai and Oba) uses a static permittivity of 9.8 to 13.0 by axis.", "The 4f electrons of Pm are held in the core, so any band edge, level or trapping that they would bring is left out.", "O₂ is taken as no richer than at 1000 K and 1 bar, and all else is at 0 K.", "An electron that might trap itself beside it wasn't sought. Only the nearest neighbours are listed, so longer bonds may be left out. HSE06 often makes so wide a gap too narrow, by a few tenths of an eV or, in the widest, by over 2 eV, so levels may lie further from one edge or both than is given, and one just inside the true gap may be missed. The edges' error also passes into the formation energies of charged states, and of those with a shallow or localised carrier.", "The remaining notes are on the crystal's structure and ground state.", "The gap of an oxide of Zn, Cd, In or tetravalent Sn in r²SCAN is often half the real one."], "values": {"host_band_gap_eV": 2.74, "stable_charges": [1, 0], "transition_levels": [{"charges": "+1/0", "above_valence_band_eV": 0.56, "below_conduction_band_eV": 2.18, "kind": "hole localised at the defect"}], "formation_energy_with_fermi_level_at_valence_band_top_eV": {"+2": null, "+1": 0.5, "0": 1.06}, "formation_energy_with_fermi_level_in_mid_gap_eV": 1.06, "growth_for_these_energies": {"favours_the_defect": "most", "chemical_potentials_from_elements_at_0_K_eV": {"Pm": -8.64, "In": -3.54}, "in_equilibrium_with": ["solid PmSbO₄ (structure by analogy)"]}, "unpaired_electrons_outside_4f_shells": {"+1": 1, "0": 0}, "capture_of_a_carrier": {"charge_before": 1, "captures": "electron", "zero_phonon_line_eV": 2.18, "relaxation_energy_eV": 1.07, "mean_phonon_energy_meV": 51, "huang_rhys_factor": null, "classical_barrier_to_nonradiative_capture_eV": 0.29, "emission_peak_if_radiative_eV": 1.11, "emission_width_at_300_K_eV": 0.63}}, "structure": {"cell": {"a": 5.754, "b": 4.802, "c": 5.691, "beta": 111.22}, "sites": [["In", "2a", 0, 0, 0], ["Sb", "2d", 0.5, 0, 0.5], ["O", "4e", 0.1712, 0.1714, 0.3686], ["O", "4e", 0.3631, 0.7141, 0.6737]], "relaxed_in": "r²SCAN", "starting_structure": "a calculated one from the Alexandria database"}, "ground_state": {"method": "r²SCAN", "program": "our DFT code", "energy_above_hull_meV_per_atom": 0, "magnetic_order": "none"}, "notes_on_the_results": {"notes": ["Aligned by the mean electrostatic potential, HSE06's valence-band top lies 0.88 eV below r²SCAN's, and its conduction-band bottom 0.23 eV above r²SCAN's, whose gap is 1.62 eV with the supercell's settings. These values leave out spin–orbit coupling, which hardly changes the ground state's gap. Unless it is said below, a deep level stays put while those edges move, so its depth changes by that edge's shift.", "The formation energies and levels are from single points in our DFT code with r²SCAN, at the same k-point, on the structures that VASP relaxed: the perfect cell's and the defect's at charges of +2 and 0, and also as the trapped hole distorts it. The elements' energies are our DFT code's too, as the chemical potentials are. The structures, the spins, the orbitals that decide which states count and the relaxation that follows a capture are VASP's. So are r²SCAN's own gap and band edges above, and the energy by which the perfect crystal traps a carrier, which therefore compares only roughly with the energies here. Our DFT code holds the 4f electrons of Pm in the core too, with an f projector that was set by agreement with VASP.", "At the level (+1/0) the hole is localised on a single O (one with 1 In, 1 Pm and 1 Sb neighbours). Its energy is taken from the orbital that it empties, in the distorted cell with that orbital filled, since r²SCAN would spread it out, and moves with the valence-band top from r²SCAN to HSE06.", "At a charge of 0, it has 6 O at 2.24 to 2.43 Å, where In had 6 O at 2.13 to 2.21 Å, and lies 0.3 Å off the site. At a charge of +1 the defect has the localised hole. 78% of its orbital is on one O, with 6% on another O nearby. The first O's bond to Sb, of 1.91 Å, lengthens by 0.10 Å, its bond to In, of 2.11 Å, lengthens by 0.12 Å, and its bond to Pm, of 2.24 Å, lengthens by 0.26 Å.", "At a charge of +2 it or the atoms near it can rearrange, but the best such structure that was found didn't come out stable: it has 6 O at 2.22 to 2.45 Å, where In had 6 O at 2.13 to 2.21 Å, and one O atom has moved 0.8 Å towards the defect's site, and two O have formed a bond of 1.56 Å.", "At a charge of +1 the defect can capture an electron from the conduction-band bottom, which frees 2.18 eV. The atoms then move, and give 1.07 eV to phonons, so the emission peaks at 1.11 eV. Of that relaxation, 0.29 eV is the correction for the cell's size, mostly for the ions' polarisation beyond it. The motion and its forces are only those within the cell. By the forces that set off that motion, the phonons' mean energy is 51 meV, and so the Huang–Rhys factor is 21. That makes the band 0.55 eV wide at half its height in the cold, and 0.63 eV at 300 K. The two states' parabolas cross 0.29 eV up, which is the classical barrier to capture without light. Any error in HSE06's gap passes into these energies. Stiff modes rule the phonons' mean energy, and far softer ones may rule the atoms' motion, so that Huang–Rhys factor can't be trusted. This isn't the light of a transition within Pm's own d or f shells, which wasn't calculated. In our tests in GaN, this method's emission peaks were 0.15 to 0.9 eV too low.", "By this method a hole also traps itself in the perfect crystal, by 0.34 eV, so no more than the rest of its depth binds it to the defect.", "With two or more holes, this defect may have a lower structure than the search found, since the atoms around it can then bond or move in more ways than were tried. So the values that this is likeliest to change aren't given, and the others are for the structures that were found."]}, "run_times": {"this_property": ["Our DFT code, r²SCAN single point (12 atoms, 64 k-points): 11 s on 4 vCPUs (AMD EPYC).", "Our DFT code, HSE06 single point (12 atoms, 64 k-points): 28 s on 16 vCPUs (AMD EPYC).", "Our DFT code, r²SCAN single point with band energies (12 atoms, 126 k-points, bands at 4 k-points): 13 s on 4 vCPUs (AMD EPYC).", "Our DFT code, r²SCAN DFPT Γ-point phonons, permittivity and Born charges with their ground state (12 atoms, 96 k-points, further k-points of its own for the field's response): 83 s on 16 vCPUs (AMD EPYC).", "pydefect, finite-size charge corrections, 28 runs: 1 to 5 s each on 4 vCPUs, summing to 73 s.", "Our DFT code, r²SCAN single point, 3 runs (72 atoms, 1 k-point): from 10 s to 11 s (charged cell) on 16 vCPUs (Intel Xeon), summing to 31 s.", "Our DFT code, r²SCAN single point (72 atoms, 1 k-point): 97 s on 4 vCPUs (Intel Xeon).", "Our DFT code, r²SCAN single point with band energies (12 atoms, 126 k-points, bands at 16 k-points): 18 s on 4 vCPUs (Intel Xeon).", "Its runs, timed or not, include those on the perfect crystal, and any on an element, but not those behind its hull of competing phases."]}}